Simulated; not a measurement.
{"formula": "MgGeP2", "space_group": "I-42d", "property": "point defect", "of": {"defect": "interstitial Ge"}, "method": {"name": "HSE06 supercell at one k-point, with the atoms held where r²SCAN left them after a search in PBEsol, and corrected for its size", "program": "VASP 6.6.1, with our DFT code for the band gap and the permittivities, and pydefect 0.10.1 for the correction", "known_error": "This sort of defect wasn't checked systematically, but donors' levels deeper than 0.1 eV were 0.3 eV from measured ones on average, and anion vacancies' 0.5 eV."}, "notes": ["Charges from +4 to 0 were calculated, in a supercell of 48 atoms whose images lie 10.5 Å apart. There, at one mean-value k-point, away from Γ, VASP relaxed 20 defect structures with PBEsol, and then, with r²SCAN, the best at each charge that the defect held. A relaxation stops, often at its first step in the second functional, once it is predicted to gain under 4 meV more in the first or 8 meV in the second, and that gain is counted. One that runs out of steps may have up to 50 meV left. The size correction (after Kumagai and Oba) uses a static permittivity of 10.4 to 11.0 by axis.", "Each charge's spin was chosen at a k-point that splits degenerate levels, and in PBEsol unless another came close there, so a higher one may be the true one. Only its likeliest places were calculated, so a lower one may have been missed. Only the nearest neighbours are listed, so longer bonds may be left out.", "The remaining notes are on the crystal's structure and ground state.", "The gap in r²SCAN is typically 20 to 30% too narrow, by our tests."], "caution": "Some of these results are doubtful; see the notes after them.", "values": {"host_band_gap_eV": 2.11, "stable_charges": null, "transition_levels": [{"charges": "+2/+1", "above_valence_band_eV": 0.89, "below_conduction_band_eV": 1.22}, {"charges": "+1/0", "above_valence_band_eV": null, "below_conduction_band_eV": null}]}, "structure": {"cell": {"a": 5.765, "c": 10.616}, "sites": [["Mg", "4a", 0, 0, 0], ["Ge", "4b", 0, 0, 0.5], ["P", "8d", 0.2804, 0.25, 0.125]], "relaxed_in": "r²SCAN", "starting_structure": "a calculated one from the Materials Project"}, "ground_state": {"method": "r²SCAN", "program": "our DFT code", "energy_above_hull_meV_per_atom": 4, "magnetic_order": "none"}, "notes_on_the_results": {"notes": ["VASP then ran HSE06 on three of the defect's structures and on the perfect cell, with the atoms held. Those are the states that were stable in r²SCAN or might become so, and the hybrid hasn't tested any other charge. The valence-band top is the perfect cell's highest level, moved by r²SCAN's step from its k-point to the true top, and the gap of 2.1 eV is HSE06's by our DFT code.", "The study in r²SCAN has these doubts. At a charge of 0 the search missed a lower structure, that of the next charge, so its energy and levels aren't settled. That charge may be the lowest in mid-gap, so the energy there isn't settled. The hybrid ran only on its structures, so a level beside a charge of 0 isn't settled here either.", "As the Fermi level rises through the gap, the defect's charge seems to go from +2 to +1, then 0. (+2/+1) lies 0.89 eV above the valence-band top and 1.22 eV below the conduction-band bottom. (+1/0) isn't settled, and came out 0.92 eV above the valence-band top and 1.19 eV below the conduction-band bottom. No negative state was found to be stable in the gap.", "Counting from the valence-band top, the study from r²SCAN's energies, in the same gap, has (+2/+1) at 0.78 eV; (+1/0) at 0.95 eV. Not all of that study's levels are settled.", "At a charge of +2, it has 6 P at 2.63 to 3.02 Å, 2 Mg at 2.65 to 2.68 Å and 2 Ge at 2.80 Å. At a charge of +1, with one unpaired electron and 44% of the atoms' spin on one Ge, it has 3 P at 2.31 to 2.68 Å, 1 Mg at 2.77 Å and 1 Ge at 2.82 Å, and one Ge atom has moved 1.3 Å away from it. At a charge of 0, it has 2 P at 2.28 to 2.60 Å and 1 Ge at 2.35 Å, and one P atom has moved 0.9 Å off its site.", "No run was made at a negative charge, since the search stops where PBEsol shows no level of the defect's own for more electrons, so such a state isn't ruled out."]}, "run_times": {"this_property": ["Our DFT code, r²SCAN single point (8 atoms, 75 k-points): 6 s on 4 vCPUs (AMD EPYC).", "Our DFT code, HSE06 single point with band energies (8 atoms, 75 k-points, bands at 2 k-points): 31 s on 16 vCPUs (AMD EPYC).", "Our DFT code, r²SCAN single point with band energies (8 atoms, 5×5×5 k-mesh, bands at 4 k-points): 6 s on 4 vCPUs (AMD EPYC).", "Our DFT code, r²SCAN DFPT Γ-point phonons, permittivity and Born charges with their ground state (8 atoms, 5×5×5 k-mesh, further k-points of its own for the field's response): 55 s on 4 vCPUs (AMD EPYC 9R45).", "pydefect, finite-size charge corrections, 20 runs: 2 to 3 s each on 4 vCPUs (AMD EPYC), summing to 49 s.", "Its runs, timed or not, include those on the perfect crystal, and the semilocal search for the defect's structures."]}}